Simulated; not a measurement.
{"formula": "Sc6Mg2Co", "space_group": "Amm2", "property": "relaxed structure and formation energy", "method": {"name": "r²SCAN", "program": "dft", "known_error": "On magnetic metals in our tests, it missed measured formation enthalpies by 0.08 eV per atom and volumes by 2% on average. Its competing phases and elements may have used any of our builds. Put on one zero, their energies agreed within 0.13 meV per atom in nine of ten, but about one magnetic run in fifty ended in another state."}, "notes": ["A learned potential took the relaxation's first steps, and DFT finished it. No distortion of lower symmetry was looked for, except any that an order of spins or orbitals brings, so the crystal may be unstable against one.", "The hull is built from a list of measured and predicted phases of these elements, in the same method. Most of those were relaxed by a learned potential and then loosely by DFT, which in a few left the potential's cell as it was.", "In our tests the cohesive energies of 22 transition metals missed by 0.4 eV per atom on average, and a compound carries its elements' errors in proportion.", "The states at the Fermi level are averaged over about 0.1 eV.", "A label such as Sc1 counts that element's sites, in the structure's order.", "The formation energy is relative to hcp Sc (ferromagnetic in r²SCAN, unlike the real metal; the moments lower that metal by about 40 meV per Sc atom), hcp Mg and ferromagnetic fcc Co (lower in r²SCAN than its usual form).", "Our list of phases has no other structure of this formula, so none was compared.", "r²SCAN puts the magnetic metals Cr, Fe and Co too low in energy beside many of their compounds, so one that has been made can seem unstable, most of all where that element is among its competing phases. In our tests, the formation energies of CoSb, Co₂P, Zr₂Co, HfCo₂, FeGe, FeSi and Cr₃Si lay about 0.1 to 0.2 eV per atom above measured ones, but those of Pt's alloys with Cr or Fe (CrPt₃, FePt, FePt₃ and Fe₃Pt) lay about as far below.", "r²SCAN can give a metal moments that are too large, or that the real one lacks, and can choose the wrong order."], "caution": "Some of these results are doubtful; see the notes after them.", "values": {"formation_energy_eV_per_atom": -0.023, "energy_above_hull_meV_per_atom": 88, "cohesive_energy_eV_per_atom": 3.61, "band_gap_eV": 0.0, "states_at_fermi_level_per_eV_per_atom": 0.86, "unenhanced_sommerfeld_coefficient_mJ_per_K2_per_mol_of_atoms": 2.02, "density_g_per_cm3": 3.04, "volume_Å3_per_atom": 22.89, "magnetic_order": "ferromagnetic", "kind_of_order_is_decided_in_this_method": true, "net_moment_μB_per_formula_unit": 1.61, "dimensions_of_bonding": 3, "is_polar": true, "nearest_neighbours_Å": {"Sc–Co": 2.62, "Sc–Mg": 3.1}, "neighbours": {"Sc1": "2 Co at 2.63 Å (79° apart), 8 Sc (2 at 3.33, 2 at 3.34 and 4 at 3.36 Å) and 2 Mg at 3.35 Å", "Sc2": "1 Co at 2.75 Å, 4 Mg at 3.15 Å and 6 Sc (4 at 3.24 and 2 at 3.33 Å)", "Sc3": "2 Co at 2.62 Å (79° apart), 9 Sc at 3.21 to 3.49 Å and 2 Mg at 3.27 and 3.29 Å", "Sc4": "4 Mg (2 at 3.10 and 2 at 3.14 Å), 8 Sc at 3.21 to 3.49 Å and 1 Co at 3.44 Å", "Mg": "9 Sc at 3.10 to 3.35 Å and 2 Mg at 3.33 Å", "Co": "9 Sc (7 at 2.62 to 2.75 and 2 at 3.44 Å) and 2 Co at 3.33 Å"}, "lowest_mixture_of_other_formulas": [{"formula": "Sc2MgCo", "space_group": "P4/mmm", "share_of_atoms": 0.444, "formation_energy_eV_per_atom": -0.228, "structure_is_by_analogy": true}, {"formula": "Sc", "share_of_atoms": 0.296}, {"formula": "Sc4Mg3", "space_group": "I4/mmm", "share_of_atoms": 0.259, "formation_energy_eV_per_atom": -0.036, "structure_is_from": "Alexandria"}], "energy_above_that_mixture_meV_per_atom": 88}, "structure": {"cell": {"a": 3.329, "b": 14.804, "c": 8.362}, "sites": [["Sc", "2a", 0, 0, 0], ["Sc", "2b", 0.5, 0, 0.4279], ["Sc", "4d", 0, 0.1275, 0.6711], ["Sc", "4e", 0.5, 0.197, 0.976], ["Mg", "4d", 0, 0.1607, 0.2824], ["Co", "2b", 0.5, 0, 0.7572]], "relaxed_in": "r²SCAN", "before_relaxation": {"source": "a calculated one from the Alexandria database", "space_group": "Amm2", "cell": {"a": 3.321, "b": 14.496, "c": 8.428}, "sites": [["Sc", "2a", 0, 0, 0], ["Sc", "2b", 0.5, 0, 0.3761], ["Sc", "4d", 0, 0.1163, 0.6398], ["Sc", "4e", 0.5, 0.1877, 0.9468], ["Mg", "4d", 0, 0.1679, 0.2582], ["Co", "2b", 0.5, 0, 0.7661]]}}, "notes_on_the_results": {"notes": ["The crystal's relaxation moved far from the starting structure."]}, "run_times": {"relaxation_and_ground_state": ["The learned potential PET-OMat, first guess at the structure, which DFT may not use (9 atoms): 12 s on 4 vCPUs (AMD EPYC).", "r²SCAN single point, 8 runs (9 atoms): from 16 s (216 k-points, light settings) to 93 s (216 k-points, spin-polarised, light settings) on 4 vCPUs (AMD EPYC), summing to 6.2 min.", "r²SCAN single point, 13 runs (spin-polarised): from 27 s (9 atoms, 216 k-points, light settings) to 3.0 min (36 atoms, 60 k-points, light settings) on 16 vCPUs, summing to 13 min.", "r²SCAN relaxation, 4 runs (spin-polarised): from 29 s (9 atoms, 192 k-points, 2 steps) to 3.3 min (9 atoms, 192 k-points, 18 steps) on 16 vCPUs (AMD EPYC), summing to 6.5 min.", "r²SCAN single point, 5 runs (18 atoms, 120 k-points, spin-polarised, light settings): 98 s to 3.4 min each on 16 vCPUs (AMD EPYC), summing to 11 min.", "r²SCAN single point with band energies (9 atoms, 432 k-points, bands at 187 k-points, spin-polarised): 65 s on 16 vCPUs (AMD EPYC).", "Together these used 8.8 vCPU-hours."]}}